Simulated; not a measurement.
{"formula": "KCN7", "space_group": "P2_1/c", "property": "band gap under pressure", "method": {"name": "r²SCAN, from cells of slightly less and more volume with the shape and atoms relaxed, at 0 K", "program": "dft", "known_error": "In our tests of r²SCAN on nine mostly stiff crystals without moments, the gap's dE/d ln V was on average 1.0 eV from the measured one and its dE/dP 7 meV per GPa, though a soft crystal's error per GPa can be many times that."}, "notes": ["The remaining notes are on the crystal's structure and ground state.", "The gap in r²SCAN is typically 20 to 30% too narrow, by our tests."], "caution": "Some of these results are doubtful; see the notes after them.", "structure": {"cell": {"a": 9.837, "b": 6.322, "c": 8.561, "beta": 95.66}, "sites": [["K", "4e", 0.1701, 0.233, 0.0749], ["C", "4e", 0.2828, 0.6874, 0.2598], ["N", "4e", 0.1141, 0.7239, 0.3905], ["N", "4e", 0.1613, 0.5875, 0.8616], ["N", "4e", 0.1896, 0.5756, 0.3271], ["N", "4e", 0.2696, 0.6046, 0.7779], ["N", "4e", 0.3795, 0.584, 0.1795], ["N", "4e", 0.4603, 0.2331, 0.956], ["N", "4e", 0.4595, 0.6926, 0.112]], "relaxed_in": "r²SCAN", "starting_structure": "a measured one from the Crystallography Open Database"}, "values": {"gap_slope_with_pressure_meV_per_GPa": -65.9, "gap_slope_with_log_volume_eV": 0.87, "least_direct_gap_slope_with_log_volume_eV": 1.13, "hydrostatic_bulk_modulus_GPa": 13.3}, "ground_state": {"method": "r²SCAN", "program": "dft", "energy_above_hull_meV_per_atom": 384, "band_gap_eV": 3.65, "magnetic_order": "none"}, "notes_on_the_results": {"notes": ["With 2% less and more volume (steps of 0.02 in ln V), and the shape and atoms relaxed, the pressure changes by +0.28 and −0.25 GPa, which is a bulk modulus of 13.3 GPa. Each 1% of volume changes a by 0.32%, b by 0.04% and c by 0.57%, and the angles too.", "The r²SCAN gap changes by −18 meV when squeezed and by +17 meV when stretched, so dE/d ln V is 0.87 eV and dE/dP is −65.9 meV per GPa.", "The least direct gap changes by −24 meV when squeezed and by +21 meV when stretched, so its dE/d ln V is 1.13 eV and its dE/dP is −85.0 meV per GPa.", "A slope of under 1 eV in the volume is within the method's error, so even its sign is unsure."]}, "run_times": {"this_property": ["r²SCAN relaxation in a fixed cell, 9 runs (36 atoms, 72 k-points): from 27 s (5 steps) to 54 s (10 steps) on 16 vCPUs, summing to 5.8 min.", "r²SCAN single point with band energies, 3 runs (36 atoms, 18 k-points): from 14 s (bands at 39 k-points) to 16 s (bands at 44 k-points) on 16 vCPUs (AMD EPYC), summing to 45 s.", "Together these used 1.7 vCPU-hours."]}}